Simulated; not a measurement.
{"formula": "Bi2Cu(SeO3)4", "space_group": "P2_1/c", "property": "electric field gradients and quadrupole couplings", "method": {"name": "r²SCAN+U (U = 3 eV on Cu)", "program": "dft", "known_error": "In our tests on 74 crystals, none a known magnet or with a U, 83 quadrupole couplings lay typically 10% from the measured ones, but small ones can be far off, and in four salts with nearly degenerate d orbitals Fe's Mössbauer splittings were mostly 1.6 to 3 times too large."}, "notes": ["The gradients are for atoms at rest. Vzz is the tensor's principal value of largest size. A coupling is the size of eQVzz/h, for the isotope's tabulated quadrupole moment Q (Stone, IAEA, INDC(NDS)-0833, 2021, and for Bi arXiv:2503.19488). A site's number counts its element's sites in the structure's order. The gradients are calculated with harder PAW data than usual, which can change the gradients at elements other than Bi by about a tenth.", "Spin–orbit coupling is left out, which can move the gradients at and beside Bi. In our tests it moved some heavy elements' by next to nothing, and Bi's in Bi₂Se₃ by over half.", "The gradients are those of the magnetic state, whose order, uneven filling of the orbitals or slight distortion can give a site a gradient or an asymmetry that the structure's symmetry forbids. Where it makes a site's atoms differ, the largest is given. An NQR line leaves out the hyperfine field of that order, which would split it.", "The remaining notes are on the crystal's structure and ground state.", "In our tests on ten oxides and oxychlorides of divalent Cu, the gap in r²SCAN with a U missed measured ones by 0.4 eV on average, and was from 1.0 too narrow to 0.4 too wide.", "r²SCAN+U can choose the wrong magnetic order, or give one to a crystal that really has none.", "Where Cu is beyond divalent, the gap and the moments can be false: r²SCAN with a U gave both to LaCuO₃, whose films are paramagnetic metals (Wang et al., arXiv:2504.07369, 2025)."], "caution": "The crystal's structure or ground state is in some doubt; see the notes after the results.", "values": {"sites": {"Bi": {"Vzz_1e21_V_per_m2": -19.1, "asymmetry": 0.33, "Vzz_axis": "at 30° to its shortest bond (to O)", "isotope": "209Bi", "quadrupole_coupling_size_MHz": 195, "highest_NQR_line_MHz": 32.1}, "Cu": {"Vzz_1e21_V_per_m2": -12.9, "asymmetry": 0.05, "isotope": "63Cu", "quadrupole_coupling_size_MHz": 68.4, "highest_NQR_line_MHz": 34.2}, "Se1": {"Vzz_1e21_V_per_m2": -36.2, "asymmetry": 0.23}, "Se2": {"Vzz_1e21_V_per_m2": -35.8, "asymmetry": 0.14}, "O1": {"Vzz_1e21_V_per_m2": 13.1, "asymmetry": 0.51, "isotope": "17O", "quadrupole_coupling_size_MHz": 8.11, "highest_NQR_line_MHz": 2.33}, "O2": {"Vzz_1e21_V_per_m2": 13.8, "asymmetry": 0.31, "isotope": "17O", "quadrupole_coupling_size_MHz": 8.55, "highest_NQR_line_MHz": 2.52}, "O3": {"Vzz_1e21_V_per_m2": 13.6, "asymmetry": 0.35, "isotope": "17O", "quadrupole_coupling_size_MHz": 8.44, "highest_NQR_line_MHz": 2.47}, "O4": {"Vzz_1e21_V_per_m2": 13.8, "asymmetry": 0.63, "isotope": "17O", "quadrupole_coupling_size_MHz": 8.52, "highest_NQR_line_MHz": 2.4}, "O5": {"Vzz_1e21_V_per_m2": 13.2, "asymmetry": 0.28, "isotope": "17O", "quadrupole_coupling_size_MHz": 8.17, "highest_NQR_line_MHz": 2.41}, "O6": {"Vzz_1e21_V_per_m2": 12.9, "asymmetry": 0.5, "isotope": "17O", "quadrupole_coupling_size_MHz": 7.99, "highest_NQR_line_MHz": 2.29}}}, "structure": {"cell": {"a": 4.453, "b": 15.989, "c": 8.169, "beta": 95.11}, "sites": [["Bi", "4e", 0.495, 0.2272, 0.9615], ["Cu", "2a", 0, 0, 0], ["Se", "4e", 0.0237, 0.6284, 0.8692], ["Se", "4e", 0.4506, 0.5699, 0.2542], ["O", "4e", 0.0547, 0.2207, 0.5292], ["O", "4e", 0.0785, 0.1472, 0.8308], ["O", "4e", 0.2071, 0.0248, 0.2168], ["O", "4e", 0.3311, 0.571, 0.4461], ["O", "4e", 0.4018, 0.6509, 0.8802], ["O", "4e", 0.4604, 0.1758, 0.2425]], "relaxed_in": "r²SCAN+U (U = 3 eV on Cu)", "starting_structure": "a calculated one from the Materials Project"}, "ground_state": {"method": "r²SCAN+U", "program": "dft", "energy_above_hull_meV_per_atom": 0, "magnetic_order": "ferromagnetic", "kind_of_order_is_decided_in_this_method": false}, "notes_on_the_results": {"notes": ["By Löwdin's projections, Bi's p orbital along the axis of Vzz holds 0.52 electrons, and the two across it 0.49 each on average. These counts move charge from anions to cations, so they compare only between sites with like neighbours, and to about 0.03 electron. In our tests an imbalance of under 0.2 electron followed the gradient poorly.", "The remaining notes are on the crystal's structure and ground state.", "The magnetic order is undecided, since the lowest states are too close to rank with confidence.", "The gap depends on the order: in r²SCAN+U and on the same k-points, another state, with opposed spins and no net moment, has a gap that is 0.11 eV wider.", "The electrons with a U may settle in several states, and this is the lowest that a search found in this cell."]}, "run_times": {"this_property": ["r²SCAN+U single point with electric field gradients (38 atoms, 72 k-points, spin-polarised, 800 eV cutoff): 4.8 min on 16 vCPUs (AMD EPYC).", "r²SCAN+U single point (38 atoms, 72 k-points, spin-polarised): 85 s on 16 vCPUs (AMD EPYC).", "Together these used 99 vCPU-minutes."]}}